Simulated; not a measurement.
{"formula": "AgCoTeO6", "space_group": "Cc", "property": "electric field gradients and quadrupole couplings", "method": {"name": "r²SCAN+U (U = 2.3 eV on Co)", "program": "dft", "known_error": "In our tests on 74 crystals, none a known magnet or with a U, 83 quadrupole couplings lay typically 10% from the measured ones, but small ones can be far off, and in four salts with nearly degenerate d orbitals Fe's Mössbauer splittings were mostly 1.6 to 3 times too large."}, "notes": ["The gradients are for atoms at rest. Vzz is the tensor's principal value of largest size. A coupling is the size of eQVzz/h, for the isotope's tabulated quadrupole moment Q (Stone, IAEA, INDC(NDS)-0833, 2021). A site's number counts its element's sites in the structure's order.", "Spin–orbit coupling is left out, which can move the gradients at and beside Te. In our tests it moved some heavy elements' by next to nothing, and Bi's in Bi₂Se₃ by over half.", "The gradients are those of the magnetic state, whose order, uneven filling of the orbitals or slight distortion can give a site a gradient or an asymmetry that the structure's symmetry forbids. Where it makes a site's atoms differ, the largest is given. An NQR line leaves out the hyperfine field of that order, which would split it.", "The remaining notes are on the crystal's structure and ground state.", "r²SCAN+U can choose the wrong magnetic order, or give one to a crystal that really has none.", "With a U, an order of the d orbitals can distort a crystal far more than it really does."], "caution": "The crystal's structure or ground state is in some doubt; see the notes after the results.", "structure": {"cell": {"a": 4.976, "b": 8.765, "c": 9.585, "beta": 93.01}, "sites": [["Ag", "4a", 0, 0.0004, 0], ["Co", "4a", 0.0009, 0.3586, 0.2502], ["Te", "4a", 0.0005, 0.3043, 0.7495], ["O", "4a", 0.1445, 0.4757, 0.8567], ["O", "4a", 0.1844, 0.2194, 0.3566], ["O", "4a", 0.199, 0.1578, 0.8647], ["O", "4a", 0.3015, 0.3449, 0.1366], ["O", "4a", 0.3134, 0.2771, 0.641], ["O", "4a", 0.3555, 0.025, 0.142]], "relaxed_in": "r²SCAN+U (U = 2.3 eV on Co)", "starting_structure": "a calculated one from the Alexandria database"}, "values": {"sites": {"Ag": {"Vzz_1e21_V_per_m2": -12.3, "asymmetry": 0.18}, "Co": {"Vzz_1e21_V_per_m2": -14.9, "asymmetry": 0.06, "Vzz_axis": "towards a neighbouring O", "isotope": "59Co", "quadrupole_coupling_size_MHz": 151, "highest_NQR_line_MHz": 32.4}, "Te": {"Vzz_1e21_V_per_m2": 6.19, "asymmetry": 0.66}, "O1": {"Vzz_1e21_V_per_m2": -14.0, "asymmetry": 0.31, "isotope": "17O", "quadrupole_coupling_size_MHz": 8.7, "highest_NQR_line_MHz": 2.56}, "O2": {"Vzz_1e21_V_per_m2": -10.2, "asymmetry": 0.7, "isotope": "17O", "quadrupole_coupling_size_MHz": 6.34, "highest_NQR_line_MHz": 1.76}, "O3": {"Vzz_1e21_V_per_m2": -13.4, "asymmetry": 0.15, "isotope": "17O", "quadrupole_coupling_size_MHz": 8.3, "highest_NQR_line_MHz": 2.48}, "O4": {"Vzz_1e21_V_per_m2": -14.0, "asymmetry": 0.06, "isotope": "17O", "quadrupole_coupling_size_MHz": 8.66, "highest_NQR_line_MHz": 2.6}, "O5": {"Vzz_1e21_V_per_m2": -10.4, "asymmetry": 0.7, "isotope": "17O", "quadrupole_coupling_size_MHz": 6.44, "highest_NQR_line_MHz": 1.79}, "O6": {"Vzz_1e21_V_per_m2": -13.8, "asymmetry": 0.34, "isotope": "17O", "quadrupole_coupling_size_MHz": 8.53, "highest_NQR_line_MHz": 2.5}}}, "ground_state": {"method": "r²SCAN+U", "program": "dft", "energy_above_hull_meV_per_atom": 58, "magnetic_order": "antiferromagnetic"}, "notes_on_the_results": {"notes": ["Among the atoms of Co, Vzz lies along 2 different directions.", "By Löwdin's projections, Co's d orbitals hold 7.09 electrons, and dxy + dx²−y² − (dxz + dyz)/2 − dz² is −0.56, with z along the axis of Vzz. These counts move charge from anions to cations, so they compare only between sites with like neighbours, and to about 0.03 electron. A positive imbalance makes Vzz more positive, but uneven p orbitals, which aren't counted, often outweigh it.", "The remaining notes are on the crystal's structure and ground state.", "The crystal's structure is within 0.1 Å of space group C2/c.", "The crystal's relaxation began in space group P-31c with 18 atoms in the primitive cell, and didn't keep that symmetry.", "Against the structure on which the magnetic orders were first compared, the lowest one's relaxation strains the crystal by up to 2.9% and shifts atoms by up to 0.34 Å.", "The electrons with a U may settle in several states, and this is the lowest that a search found in this cell.", "The crystal has moments on Ag, which has no U, and in our tests on such compounds the gap in r²SCAN+U was typically a third of HSE06's."]}, "run_times": {"this_property": ["r²SCAN+U single point with electric field gradients (72 atoms, 56 k-points, spin-polarised): 26 min on 16 vCPUs (AMD EPYC).", "r²SCAN+U single point (72 atoms, 56 k-points, spin-polarised): 43 min on 16 vCPUs (AMD EPYC).", "Together these used 18 vCPU-hours."]}}